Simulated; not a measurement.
{"formula": "Bi2Cu5B4O14", "space_group": "P-1", "property": "orbital make-up of the electronic states", "method": {"name": "r²SCAN, with Löwdin's projections of the states", "program": "our DFT code", "known_error": "In our tests on 61 crystals, our DFT code and VASP agreed within 0.05 eV on a centre and 1 point on a share nine times in ten, but another choice of orbitals often changes a share by 10 to 60% of itself, and typically moves a centre by 0.1 eV, or by 0.3 for an early metal's d and 0.7 for a metal's p."}, "notes": ["Our DFT code projects the states on free atoms' orbitals, made orthogonal by Löwdin's method, and our own script averages over energy, so counts and shares are approximate.", "A shell's centre is the mean energy of the middle 80% of its filled states, over all its element's atoms, and its marks are the means around their 10% and 90% points. Its count includes its share of the bonds, so a formally empty shell has one too.", "What a shell has below the lowest energy that is counted, as in the 2s bands of N, O and F, is left out, so its count can be short.", "Energies are from the valence-band top, and states are counted down to −12 eV, or −17 for Bi 6s. A shell may have gaps between its marks, so its centre is a mean and needn't be a level. Weight in a distant band can pull a mark far out, and the centre too.", "The shares of the highest filled and the lowest empty state are means over any states that are degenerate with them. Those within 0.3 eV can differ, since a flatter band nearby can outweigh that state.", "The rest of the states lies in shells that aren't named, such as most elements' outer s, or in no orbital, as between the atoms. Most metals' empty p shells aren't projected on, so their neighbours' counts and shares take in part of that weight.", "These states are calculated without spin–orbit coupling, which would split Bi 6p.", "The remaining notes are on the crystal's structure and ground state.", "r²SCAN binds monovalent Cu in oxides too weakly against divalent Cu and the metal, by about 0.1 eV for each Cu atom in our test against measurement. So it makes Cu₂O unstable against CuO and Cu, though the real one is stable.", "r²SCAN can choose the wrong magnetic order, or give one to a crystal that really has none."], "caution": "The crystal's structure or ground state is in some doubt; see the notes after the results.", "values": {"filled_shells": {"Bi 6s": {"electrons_per_atom": 1.7, "centre_eV": -9.1, "lower_mark_eV": -10.4, "upper_mark_eV": -2.4}, "Bi 6p": {"electrons_per_atom": 1.4, "centre_eV": -4.09, "lower_mark_eV": -6.7, "upper_mark_eV": -1.2}, "Cu 3d": {"electrons_per_atom": 9.2, "centre_eV": -2.12, "lower_mark_eV": -4.7, "upper_mark_eV": -0.7}, "B 2p": {"electrons_per_atom": 1.1, "centre_eV": -5.78, "lower_mark_eV": -8.4, "upper_mark_eV": -3.1}, "O 2p": {"electrons_per_atom": 5.0, "centre_eV": -4.05, "lower_mark_eV": -7.5, "upper_mark_eV": -1.2}}, "shares_within_0.3_eV_of_the_valence_band_top_percent": {"O 2p": 53, "Cu 3d": 40, "Bi 6p": 1, "B 2p": 1, "Bi 6s": 1, "the rest": 5}, "shares_within_0.3_eV_of_the_conduction_band_bottom_percent": {"Cu 3d": 61, "O 2p": 29, "Bi 6p": 3, "B 2p": 1, "the rest": 6}, "shares_of_the_highest_filled_state_percent": {"O 2p": 54, "Cu 3d": 39, "Bi 6s": 1, "Bi 6p": 1, "B 2p": 1, "the rest": 5}, "shares_of_the_lowest_empty_state_percent": {"Cu 3d": 58, "O 2p": 25, "Bi 6p": 7, "B 2p": 2, "the rest": 8}, "other_spins_edge_below_the_valence_band_top_eV": 0.01, "other_spins_edge_above_the_conduction_band_bottom_eV": 0.04, "top_and_bottom_have_opposite_spins": false}, "structure": {"cell": {"a": 3.525, "b": 9.123, "c": 10.129, "alpha": 68.03, "beta": 81.93, "gamma": 83.18}, "sites": [["Bi", "2i", 0.0104, 0.3551, 0.3275], ["Cu", "1a", 0, 0, 0], ["Cu", "1e", 0.5, 0.5, 0], ["Cu", "1f", 0.5, 0, 0.5], ["Cu", "2i", 0.4494, 0.8216, 0.8475], ["B", "2i", 0.0124, 0.8663, 0.3087], ["B", "2i", 0.3672, 0.7053, 0.1683], ["O", "2i", 0.0663, 0.1273, 0.5585], ["O", "2i", 0.1023, 0.0116, 0.8086], ["O", "2i", 0.1454, 0.3431, 0.118], ["O", "2i", 0.215, 0.7298, 0.294], ["O", "2i", 0.3874, 0.8276, 0.0399], ["O", "2i", 0.4426, 0.8031, 0.6648], ["O", "2i", 0.4905, 0.5534, 0.178]], "relaxed_in": "r²SCAN", "starting_structure": "a calculated one from the Open Quantum Materials Database"}, "ground_state": {"method": "r²SCAN", "program": "our DFT code", "energy_above_hull_meV_per_atom": 28, "magnetic_order": "ferrimagnetic"}, "notes_on_the_results": {"notes": ["The remaining notes are on the crystal's structure and ground state.", "The crystal's relaxation began in space group P1 with 25 atoms in the primitive cell, and ended within 0.03 Å of the higher symmetry of space group P-1.", "Without a U, the gap in r²SCAN of a compound with moments on an open d shell can be several times too narrow."]}, "run_times": {"this_property": ["Our DFT code, r²SCAN single point with density of states (25 atoms, 63 k-points, 672-point k-mesh for the density of states, spin-polarised): 5.2 min on 16 vCPUs (AMD EPYC)."]}}